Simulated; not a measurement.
{"formula": "Ag3UCl2F6", "space_group": "C2/m", "property": "relaxed structure and formation energy", "method": {"name": "r²SCAN+U (U = 1 eV on uranium)", "program": "dft", "known_error": "On oxides and halides of Ce and uranium in our tests, it missed measured formation enthalpies by 0.04 eV per atom on average."}, "notes": ["DFT took every step of the relaxation. No distortion of lower symmetry was looked for, except any that an order of spins or orbitals brings, so the crystal may be unstable against one.", "The values with spin–orbit coupling rest on a further run, with no atom moved and the spins started along c. All the others leave it out.", "The hull is built from a list of measured and predicted phases of these elements, in the same method. Most of those were relaxed by a learned potential and then loosely by DFT, which in a few left the potential's cell as it was.", "The energies of the metals with a U, and of O₂, F₂ and Cl₂, each have a shift that is fitted to measured formation enthalpies.", "In our tests on fluorides of Cr and Co, the method favoured the metal's higher valence by about 0.2 eV per metal atom, which bears on the energy above the hull.", "A label such as Ag1 counts that element's sites, in the structure's order.", "Our list of phases has no other structure of this formula, so none was compared.", "The moments on uranium are the spins alone, without the orbital moment, which opposes the spin and is usually as large or larger. The real moments on uranium, and their order, may be quite different, or they may vanish.", "Uranium has no stable isotope, so this crystal is radioactive.", "The formation energy isn't corrected for spin–orbit coupling.", "In our tests on UO₂, CeO₂ and CeF₃, the gap in r²SCAN+U was about 1 to 3 eV too narrow (against the measured gaps in Chen and Kaltsoyannis, J. Phys. Chem. C 126, 11426, 2022; Lukens et al., Chemical Science, 2023; and Itoh et al., Journal of Luminescence, 2009).", "With spin–orbit coupling a gap in r²SCAN+U is usually too narrow, so it needn't be nearer the real one than the gap without.", "r²SCAN+U can choose the wrong magnetic order, or give one to a crystal that really has none."], "caution": "Some of these results are doubtful; see the notes after them.", "structure": {"cell": {"a": 13.746, "b": 7.246, "c": 4.757, "beta": 93.03}, "sites": [["Ag", "2a", 0, 0, 0], ["Ag", "4f", 0.25, 0.25, 0.5], ["U", "2d", 0, 0.5, 0.5], ["Cl", "4i", 0.1751, 0, 0.2152], ["F", "4i", 0.3769, 0, 0.7358], ["F", "8j", 0.0639, 0.2916, 0.7489]], "relaxed_in": "r²SCAN+U (U = 1 eV on uranium)", "before_relaxation": {"source": "a calculated one from the Alexandria database", "space_group": "C2/m", "cell": {"a": 14.361, "b": 7.438, "c": 5.056, "beta": 99.62}, "sites": [["Ag", "2a", 0, 0, 0], ["Ag", "4f", 0.25, 0.25, 0.5], ["U", "2d", 0, 0.5, 0.5], ["Cl", "4i", 0.1706, 0, 0.2351], ["F", "4i", 0.3835, 0, 0.7014], ["F", "8j", 0.0647, 0.2965, 0.7505]]}}, "values": {"formation_energy_eV_per_atom": -2.26, "energy_above_hull_meV_per_atom": 38, "band_gap_eV": 1.91, "gap_is_direct": true, "least_direct_gap_eV": 1.91, "density_g_per_cm3": 5.24, "volume_Å3_per_atom": 19.71, "magnetic_order": "ferromagnetic", "kind_of_order_is_decided_in_this_method": false, "net_moment_μB_per_formula_unit": 1.0, "band_gap_with_spin_orbit_eV": 1.68, "dimensions_of_bonding": 3, "is_polar": false, "nearest_neighbours_Å": {"U–F": 2.08, "Ag–Cl": 2.46}, "neighbours": {"Ag1": "2 Cl at 2.56 Å and 4 F at 2.60 Å", "Ag2": "2 Cl at 2.46 Å (180° apart) and 4 F (2 at 2.72 and 2 at 2.89 Å)", "U": "6 F at 2.08 Å [UF₆ octahedron]", "Cl": "3 Ag (2 at 2.46 and 1 at 2.56 Å)", "F1": "1 U at 2.08 Å and 2 Ag at 2.72 Å", "F2": "1 U at 2.08 Å and 2 Ag at 2.60 and 2.89 Å"}, "shortest_distances_of_other_pairs_Å": {"Ag–Ag": 3.62, "Ag–U": 3.88}, "lowest_mixture_of_other_formulas": [{"formula": "AgUF6", "space_group": "P4_2/mcm", "share_of_atoms": 0.667, "formation_energy_eV_per_atom": -3.132, "structure_is_from": "the Materials Project"}, {"formula": "AgCl", "space_group": "Fm-3m", "share_of_atoms": 0.333, "formation_energy_eV_per_atom": -0.63, "structure_is_from": "the Materials Project"}], "energy_above_that_mixture_meV_per_atom": 38}, "notes_on_the_results": {"notes": ["Another state ties with parallel spins, which are shown by convention.", "The lowest orders that were compared lie within 1 meV per magnetic atom of each other, so in this method the crystal would order only below about 10 K, if at all, unless other pairs of spins couple more strongly.", "Through its 2 Cl and 4 F, Ag1 shares corners with 8 Ag (Ag–Cl/F–Ag 116 to 125°) and 4 U. Through its 2 Cl and 4 F, Ag2 shares edges with 2 Ag and 2 U, and corners with 4 Ag (Ag–Cl/F–Ag 116 to 125°). Through its 6 F, U shares edges with 4 Ag, and corners with 4 Ag.", "Started from a learned potential's guess instead, DFT relaxes the crystal into another form, which isn't clearly lower.", "The formation energy is relative to fcc Ag, uranium's fitted energy, Cl₂'s fitted energy and F₂'s fitted energy.", "The magnetic order is undecided, since the lowest states are too close to rank with confidence.", "Occupations of the f shells' natural orbitals, out of 1 for each spin, with U = 1 eV on uranium: U, majority 0.99, 0.20 × 3, 0.08, 0.07 × 2 and minority 0.16, 0.15 × 2, 0.08, 0.07 × 2, 0.00. These 5f orbitals are found without spin–orbit coupling, which would mix them, so the real states are combinations of them.", "The electrons with a U may settle in several states, and this is the lowest that a search found in this cell.", "The band gap is direct, at Γ. Both edges of the gap belong to the majority spin."]}, "run_times": {"relaxation_and_ground_state": ["The learned potential PET-OMat, first guess at the structure, which DFT may not use (12 atoms): 13 s on 4 vCPUs (AMD EPYC).", "r²SCAN+U single point, 29 runs: from 16 s (12 atoms, 24 k-points, light settings) to 1.9 min (12 atoms, 32 k-points, spin-polarised) on 4 vCPUs (Intel Xeon), summing to 21 min.", "r²SCAN+U single point, 7 runs (24 atoms, spin-polarised, light settings): from 8 s (36 k-points) to 26 s (24 k-points) on 16 vCPUs, summing to 1.8 min.", "r²SCAN+U search for the lowest filling of the orbitals, 4 runs (12 atoms, spin-polarised, light settings): from 18 s to 1.7 min (both of those: 9 k-points) on 4 vCPUs (Intel Xeon), summing to 3.9 min.", "r²SCAN+U relaxation, 12 runs (spin-polarised): from 28 s (12 atoms, 24 k-points, 2 steps) to 6.4 min (24 atoms, 18 k-points, 16 steps) on 16 vCPUs (Intel Xeon), summing to 26 min.", "r²SCAN+U single point with band energies, 2 runs (12 atoms, 192 k-points, spin-polarised): 37 s (bands at 104 k-points) and 45 s (bands at 30 k-points) on 16 vCPUs (Intel Xeon).", "r²SCAN+U single point with band energies (12 atoms, 24 k-points, bands at 14 k-points, spin-polarised): 39 s on 4 vCPUs (Intel Xeon).", "r²SCAN+U+SOC single point with band energies, 2 runs (12 atoms, 24 k-points): 35 s (bands at 14 k-points) and 4.5 min (with a search for the band edges over many further k-points) on 16 vCPUs (Intel Xeon).", "Together these used 11 vCPU-hours."]}}